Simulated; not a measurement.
{"formula": "Ti2Rh2SbAs", "space_group": "Pm", "property": "point defect", "of": {"defect": "Ti vacancy", "site": ["Ti", "1b", 0.6268, 0.5, 0.8768]}, "method": {"name": "r²SCAN supercell at one k-point, searched from several starting structures in PBEsol, corrected for its size, and set against HSE06's band edges", "program": "VASP 6.6.1, with our DFT code for the band edges and the permittivity, and pydefect 0.10.1 for the correction"}, "caution": "Some of these results are doubtful; see the notes after them.", "values": {"host_band_gap_eV": 1.5, "stable_charges": [2, 1, 0, -1, -2, -3, -4], "further_charges_may_be_stable": true, "transition_levels": [{"charges": "+2/+1", "above_valence_band_eV": 0.31, "below_conduction_band_eV": 1.19}, {"charges": "+1/0", "above_valence_band_eV": 0.39, "below_conduction_band_eV": 1.11}, {"charges": "0/-1", "above_valence_band_eV": 0.45, "below_conduction_band_eV": 1.05}, {"charges": "-1/-2", "above_valence_band_eV": 0.48, "below_conduction_band_eV": 1.01}, {"charges": "-2/-3", "above_valence_band_eV": 0.55, "below_conduction_band_eV": 0.95}, {"charges": "-3/-4", "above_valence_band_eV": 0.62, "below_conduction_band_eV": 0.88}], "formation_energy_with_fermi_level_at_valence_band_top_eV": {"+2": 1.45, "+1": 1.76, "0": 2.14, "-1": 2.59, "-2": 3.07, "-3": 3.62, "-4": 4.24}, "formation_energy_with_fermi_level_in_mid_gap_eV": 1.25, "growth_for_these_energies": {"favours_the_defect": "most", "chemical_potentials_from_elements_at_0_K_eV": {"Ti": -1.78}, "in_equilibrium_with": ["the phases into which the crystal would decompose, in its place", "solid TiRhSb (structure by analogy)", "solid RhSb from the Materials Project"]}, "opposite_growth": {"chemical_potentials_from_elements_at_0_K_eV": {"Ti": -0.79}, "in_equilibrium_with": ["the phases into which the crystal would decompose, in its place", "solid TiRhAs from OQMD", "solid Ti₃As₂ (structure by analogy)", "solid Ti₉Rh₁₁ from our own calculations"], "adds_to_formation_energy_eV": 0.98}, "unpaired_electrons": {"+2": 0, "+1": 1, "0": null, "-1": null, "-2": null, "-3": 1, "-4": 0}, "capture_of_a_carrier": {"charge_before": -3, "captures": "electron", "zero_phonon_line_eV": 0.87, "relaxation_energy_eV": 0.11, "mean_phonon_energy_meV": null, "huang_rhys_factor": null, "classical_barrier_to_nonradiative_capture_eV": null, "emission_peak_if_radiative_eV": 0.76, "emission_width_at_300_K_eV": 0.18}}, "structure": {"cell": {"a": 10.365, "b": 4.228, "c": 10.377, "beta": 109.5}, "sites": [["Ti", "1a", 0, 0, 0], ["Ti", "1a", 0.242, 0, 0.7521], ["Ti", "1a", 0.4932, 0, 0.4865], ["Ti", "1a", 0.7484, 0, 0.2462], ["Ti", "1b", 0.1203, 0.5, 0.363], ["Ti", "1b", 0.3678, 0.5, 0.1224], ["Ti", "1b", 0.6268, 0.5, 0.8768], ["Ti", "1b", 0.8684, 0.5, 0.6208], ["Rh", "1a", 0.2417, 0, 0.9986], ["Rh", "1a", 0.4967, 0, 0.7472], ["Rh", "1a", 0.7386, 0, 0.4892], ["Rh", "1a", 0.9984, 0, 0.2416], ["Rh", "1b", 0.1186, 0.5, 0.6287], ["Rh", "1b", 0.3684, 0.5, 0.3623], ["Rh", "1b", 0.6286, 0.5, 0.1279], ["Rh", "1b", 0.8779, 0.5, 0.8781], ["Sb", "1a", 0.4963, 0, 0.9988], ["Sb", "1a", 0.7474, 0, 0.7461], ["Sb", "1a", 0.9955, 0, 0.4949], ["Sb", "1b", 0.3691, 0.5, 0.6189], ["As", "1a", 0.2455, 0, 0.2447], ["As", "1b", 0.1212, 0.5, 0.8745], ["As", "1b", 0.6196, 0.5, 0.3692], ["As", "1b", 0.8733, 0.5, 0.1222]], "relaxed_in": "r²SCAN", "starting_structure": "a calculated one from the Open Quantum Materials Database"}, "ground_state": {"method": "r²SCAN", "program": "our DFT code", "energy_above_hull_meV_per_atom": 18, "magnetic_order": "none"}, "notes_on_the_results": {"notes": ["Charges from +2 to −4 were calculated, in a supercell of 72 atoms whose images lie 10.4 Å apart. There, at one mean-value k-point, away from Γ, VASP relaxed 21 defect structures with PBEsol, and then, with r²SCAN, the best at each charge that the defect held. A relaxation stops, often at its first step in the second functional, once it is predicted to gain under 4 meV more in the first or 8 meV in the second, and that gain is counted. One that runs out of steps may have up to 50 meV left. The size correction (after Kumagai and Oba) uses a static permittivity of 25 to 26 by axis. Of three sites it is on the one that is lowest at a charge of 0, by 0.00 and 0.06 eV in PBEsol. Its other charges were started only there, and on another site its levels may differ. Of the eight sites that Ti has, only three were calculated.", "Aligned by the mean electrostatic potential, HSE06's valence-band top lies 0.22 eV below r²SCAN's, and its conduction-band bottom 0.33 eV above r²SCAN's, whose gap is 0.95 eV with the supercell's settings. These values leave out spin–orbit coupling, which narrows the ground state's gap by 0.04 eV. Unless it is said below, a deep level stays put while those edges move, so its depth changes by that edge's shift.", "At a charge of 0, with two unpaired electrons and 40% of the atoms' spin on three Rh and one Ti, its 4 nearest Rh (at first 2.60 to 2.62 Å away) move by under 0.05 Å on average, its nearest As (at first 2.94 Å away) moves about 0.05 Å outwards, and its 5 nearest Sb (at first 3.00 to 3.09 Å away) move by under 0.05 Å on average. At a charge of −1, with one unpaired electron, its 4 nearest Rh (at first 2.60 to 2.62 Å away) move about 0.05 Å outwards, its nearest As (at first 2.94 Å away) moves by under 0.05 Å on average, and its 5 nearest Sb (at first 3.00 to 3.09 Å away) move about 0.05 Å inwards. At a charge of +1, with one unpaired electron, its 4 nearest Rh (at first 2.60 to 2.62 Å away) move about 0.05 Å inwards, its nearest As (at first 2.94 Å away) moves about 0.05 Å outwards, and its 5 nearest Sb (at first 3.00 to 3.09 Å away) move about 0.05 Å outwards. At a charge of +2, its 4 nearest Rh (at first 2.60 to 2.62 Å away) move about 0.1 Å inwards, its nearest As (at first 2.94 Å away) moves about 0.1 Å outwards, and its 5 nearest Sb (at first 3.00 to 3.09 Å away) move about 0.05 Å outwards. At a charge of −2, with two unpaired electrons, its 4 nearest Rh (at first 2.60 to 2.62 Å away) move about 0.1 Å outwards, its nearest As (at first 2.94 Å away) moves by under 0.05 Å on average, and its 5 nearest Sb (at first 3.00 to 3.09 Å away) move about 0.1 Å inwards.", "These energies put the crystal 18 meV per atom above its competing phases of other formulas, which is within the functional's error, so it is taken as level with them, which narrows the chemical potentials' range or fixes them.", "At a charge of −3 the defect can capture an electron from the conduction-band bottom, which frees 0.87 eV. The atoms then move, by 1.2 amu^½ Å in mass-weighted distance, and give 0.11 eV to phonons, so the emission peaks at 0.76 eV. Of that relaxation, 0.05 eV is the correction for the cell's size, mostly for the ions' polarisation beyond it. The motion and its forces are only those within the cell. They relax too little within the cell for the phonons' energy to be told from noise, but by a classical estimate the band is 0.18 eV wide at half its height at 300 K. As it came, that energy is 26 meV, for a Huang–Rhys factor of 4.5, which is only for information. The two states' parabolas cross 1.3 eV up, which is the classical barrier to capture without light. Any error in HSE06's gap passes into these energies. With so little relaxation the barrier can't be told from noise either. In our tests in GaN, this method's emission peaks were 0.15 to 0.9 eV too low.", "The spin isn't settled, since with no unpaired electrons the charge of 0 lies only about 0.02 eV higher than with two; and with three unpaired electrons the charge of −1 lies only about 0.01 eV higher than with one; and with no unpaired electrons the charge of −2 lies only about 0.02 eV higher than with two.", "A separate search, for the crystal's doping limits, found this defect lower, with a formation energy at the valence-band top of 1.18 eV at a charge of +2, though perhaps on another site. So a stable charge or a level may be missing or wrong here.", "With the Fermi level less than 0.44 eV below the conduction-band bottom its energy is below zero, so it would form until it had pushed the Fermi level back.", "The charges +1, 0, −1, −2 and −3 are stable by 0.04 eV at most, which is within this method's error, so they may not all be stable. Its structure at a charge of −3 and −4 isn't described here, and may differ by bonds that are broken or made. Each charge's spin was chosen at a k-point that splits degenerate levels, and in PBEsol unless another came close there, so a higher one may be the true one.", "The remaining notes are on the crystal's structure and ground state.", "Without spin–orbit coupling, a narrow gap in r²SCAN of a compound of Sb, Te, Hg or Tl can be too wide as well as too narrow."], "on_the_method": {"known_error": "This sort of defect wasn't checked systematically, but donors' levels deeper than 0.1 eV were 0.4 eV from measured ones on average, and anion vacancies' 0.6 eV; formation energies were 0.5 eV off for Schottky and Frenkel pairs, nearly all in halides, and a like calculation of neutral oxygen vacancies was 0.8 eV off."}}, "run_times": {"this_property": ["Our DFT code, r²SCAN single point (24 atoms, 24 k-points): 48 s on 4 vCPUs (Intel Xeon).", "Our DFT code, HSE06 single point with band energies (24 atoms, 48 k-points, bands at 3 k-points): 10 min on 32 vCPUs (Intel Xeon).", "Our DFT code, r²SCAN single point with band energies (24 atoms, 48 k-points, bands at 4 k-points): 10 s on 16 vCPUs (AMD EPYC).", "Our DFT code, r²SCAN DFPT Γ-point phonons, permittivity and Born charges with their ground state (24 atoms, 60 k-points, further k-points of its own for the field's response): 14 min on 16 vCPUs (Intel Xeon).", "pydefect, finite-size charge corrections, 26 runs: 2 to 4 s each on 4 vCPUs, summing to 56 s.", "Its runs, timed or not, include those on the perfect crystal, and any on an element, but not those behind its hull of competing phases."]}}